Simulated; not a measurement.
{"material": "amorphous Al₆₅Si₃₅ oxynitride with 25% N", "nominal_atomic_percent": {"Al": 26.12, "N": 14.96, "O": 44.87, "Si": 14.06}, "how_its_cells_were_made": "The learned potential PET-MAD-S 1.6 cooled 6 melts of about 100 atoms (starting temperature 3500 to 4100 K) at 78 to 91 K/ps, with its pressure corrected to DFT's, to 45% of their starting temperature, and then to 300 K in a few ps. VASP, in r²SCAN+rVV10 without spin, then relaxed each glass's atoms and volume at 0 K. Springs kept the hot anions from pairing. So fast a quench leaves more disorder than a real glass has, and the composition may really crystallise or unmix.", "cell": "Number 4 of 6. One cell's values scatter about the glass's.", "atoms_in_the_cell": {"Al": 25, "N": 15, "O": 43, "Si": 14}, "structure": {"method": "A learned potential's quench, last relaxed in r²SCAN+rVV10 by our DFT code.", "cubic_cell_side_angstrom": 10.348, "positions_angstrom": {"Al": [[0.36, 5.69, 2.91], [6.79, 3.05, 5.09], [7.38, 7.59, 10.07], [3.97, 2.3, 4.32], [7.49, 10.16, 8.52], [4.95, 0.73, 6.93], [10.21, 9.08, 9.1], [9.68, 3.18, 10.04], [2.81, 10.29, 8.74], [8.72, 9.9, 4.09], [5.63, 4.74, 9.01], [3.1, 5.12, 8.08], [8.66, 10.05, 1.09], [9.93, 3.1, 5.81], [8.25, 5.61, 8.37], [1.78, 8.12, 6.83], [1.05, 1.2, 4.36], [4.94, 9.07, 9.86], [3.71, 0.83, 1.55], [0.67, 8.39, 4.38], [8.82, 8.26, 6.63], [7.3, 6.15, 5.02], [5.38, 3.39, 1.4], [6.2, 1.53, 9.99], [4.88, 5.69, 5.83]], "N": [[8.22, 2.64, 6.12], [5.23, 7.78, 1.01], [7.75, 9.19, 5.5], [9.61, 6.29, 1.6], [8.38, 0.61, 2.66], [3.81, 9.83, 2.76], [4.86, 9.76, 5.55], [9.19, 7.41, 9.33], [3.91, 5.82, 9.8], [10.34, 10.01, 0.31], [8.35, 6.36, 6.61], [6.48, 1.33, 8.02], [2.49, 6.8, 7.79], [1.27, 1.39, 2.35], [0.18, 7.6, 6.03]], "O": [[2.57, 0.67, 0.08], [7.66, 0.38, 10.18], [6.84, 2.39, 1.14], [3.17, 8.57, 9.86], [9.74, 5.56, 4.37], [7.5, 6.6, 3.37], [4.24, 7.63, 3.62], [5.64, 5.07, 1.5], [5.36, 2.05, 5.38], [7.95, 8.35, 1.27], [4.74, 4.98, 7.43], [7.29, 3.09, 3.44], [4.27, 2.4, 2.46], [9.58, 4.9, 9.58], [10.3, 2.67, 4.07], [0.1, 10.11, 4.62], [7.17, 4.09, 8.15], [2.33, 8.81, 5.18], [5.9, 7.2, 5.58], [1.33, 6.67, 10.26], [8.99, 9.56, 7.87], [4.46, 9.91, 8.31], [6.24, 4.74, 5.17], [2.25, 3.65, 7.94], [0.91, 1.96, 6.21], [2.82, 0.92, 4.57], [3.0, 3.25, 5.41], [1.38, 9.39, 8.08], [6.85, 6.04, 9.46], [9.28, 2.97, 1.6], [1.14, 4.26, 2.38], [3.32, 5.89, 2.09], [0.09, 4.61, 6.6], [3.19, 1.31, 7.36], [1.51, 6.98, 3.49], [5.21, 3.18, 9.93], [6.29, 8.95, 3.4], [0.8, 2.39, 10.32], [9.48, 8.35, 3.33], [5.07, 0.35, 0.44], [8.86, 2.33, 8.8], [3.39, 5.72, 4.93], [6.54, 8.73, 9.04]], "Si": [[8.56, 7.32, 2.43], [7.69, 2.57, 7.71], [2.71, 7.07, 9.45], [4.98, 8.59, 2.5], [1.04, 0.94, 0.69], [7.94, 2.17, 2.33], [4.54, 6.16, 1.02], [9.92, 5.98, 5.93], [3.54, 9.76, 4.48], [2.35, 2.6, 6.75], [0.42, 2.86, 2.48], [10.08, 6.35, 10.33], [3.11, 6.49, 3.57], [6.17, 8.81, 5.06]]}}, "density": {"method": "The volume that VASP's r²SCAN+rVV10 gave after the learned potential's quench.", "known_error": "It was 4% from the measured density (root mean square) in 45 oxide glasses and dense films.", "g_per_cm3": 2.95}, "thermal_conductivity": {"method": "Calculated by the harmonic theory of Allen and Feldman, in r²SCAN+rVV10 without spin, by our plane-wave PAW DFT code. That relaxed the cell's atoms again at its volume, to 0.003 eV/Å, and found its force constants by perturbation theory, at 500 eV and Γ. They were interpolated to 4×4×4 wavevectors, with the long-ranged forces of the Born charges. A mode's diffusivity sums its couplings to the others by the heat flux, and we gave that sum's delta function a Gaussian's standard deviation of 1.7 meV, which is four spacings of the lower half of the modes. The modes have Bose–Einstein statistics, and the structure is frozen at every temperature. Anharmonicity, the long free paths of sound waves, any electrons' heat and a film's interfaces are left out.", "known_error": "It usually reads low, and it failed its check on films. For about 55 bulk oxide glasses at room temperature, it gave a median 0.8 of the measured value, and 0.65 to 1.1 for eight in ten. About a quarter of those were measured as diffusivities, which we multiplied by our own heat capacities. For 19 oxide and nitride films the median was 0.8 too, but that range was 0.5 to 1.6, and it predicted the changes between one laboratory's films no better than assuming none. In–Zn and In–Ga–Zn oxides read 0.45 to 0.75, and no oxide of Hf or Zr could be checked. Other temperatures are nearly unchecked, and the cold values can be much lower still, as Si₃N₄'s was at 100 K.", "at_300_k_w_per_m_k": 1.22, "along_x_y_and_z_at_300_k_w_per_m_k": [1.28, 1.18, 1.18], "by_temperature_w_per_m_k": {"100 K": 0.476, "150 K": 0.743, "200 K": 0.948, "250 K": 1.1, "300 K": 1.22, "400 K": 1.37, "500 K": 1.46, "600 K": 1.52}}, "dielectric_response": {"method": "Perturbation theory in r²SCAN+rVV10 by our DFT code, on a shifted 2×2×2 mesh, with the ions' part from the harmonic modes at Γ. One soft mode can dominate that part in a cell.", "known_error": "These weren't themselves checked against measurements. In 356 oxide cells both constants were a median 2% above those of a method in VASP, whose static constant erred by about 25% against measured oxides. That one was 1.6 to 1.8 times too high for five of nine films with much La or Zr, and only 0.4 to 0.6 of the four highest measured constants, those of Nb₂O₅, SrTa₂O₆, LaLuO₃ and a bismuth borate.", "electronic_dielectric_constant": 3.0, "static_dielectric_constant": 7.7, "mean_born_charges_e": {"Al": 2.78, "N": -2.16, "O": -1.86, "Si": 3.07}}, "run_times": ["r²SCAN+rVV10 relaxation, perturbation theory with a field and Allen–Feldman sums in our DFT code (97 atoms): 356 s on 16 vCPUs (AMD EPYC)."]}